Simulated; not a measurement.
{"formula": "Cs3Sb2Br9", "space_group": "P-3m1", "property": "relaxed structure and ground state", "method": {"name": "vdW-DF2", "program": "VASP 6.6.1", "in_general": "The crystal is relaxed with density functional theory in VASP, a plane-wave PAW code, using vdW-DF2, a nonlocal van der Waals functional, with spin. DFT starts from a learned potential's guess (PET-MAD or PET-OMat) where that lies near the starting structure, and from the starting structure too where the guess goes far. A few collinear magnetic orders are tried wherever a moment survives, and the relaxation keeps the starting symmetry unless such an order lowers it. All this is at 0 K, for perfectly ordered crystals, without zero-point energy, spin–orbit coupling or a Hubbard U. VASP gives the energies, forces and stresses, and our own optimiser moves the atoms and the cell, with the stress corrected for the finite cutoff."}, "structure": {"cell": {"a": 8.104, "c": 10.027}, "sites": [["Cs", "1a", 0, 0, 0], ["Cs", "2d", "1/3", "2/3", 0.3282], ["Sb", "2d", "1/3", "2/3", 0.8056], ["Br", "3e", 0.5, 0, 0], ["Br", "6i", 0.167, 0.833, 0.6598]], "relaxed_in": "vdW-DF2", "starting_structure": "a measured one from the Crystallography Open Database", "before_relaxation": {"space_group": "P-3m1", "cell": {"a": 7.93, "c": 9.716}, "sites": [["Cs", "1a", 0, 0, 0], ["Cs", "2d", "1/3", "2/3", 0.315], ["Sb", "2d", "1/3", "2/3", 0.82], ["Br", "3e", 0.5, 0, 0], ["Br", "6i", 0.163, 0.837, 0.655]]}}, "values": {"volume_Å3_per_atom": 40.73, "density_g_per_cm3": 3.96, "formation_energy_eV_per_atom": -1.266, "band_gap_eV": 1.94, "least_direct_gap_eV": 1.94, "magnetic_order": "none"}, "measured": ["Measured at an unlisted temperature: a = 7.930 Å and c = 9.716 Å (Izvestiya Akademii Nauk SSSR, Neorganicheskie Materialy 29, 410, 1993; COD 1537138). The relaxed volume is 7.8% larger. In the measured cell, the relaxed fractional coordinates put every atom within 0.14 Å of its measured place."], "notes_on_the_results": {"notes": ["Relaxed Cs₃Sb₂Br₉: space group P-3m1, 14 atoms in the primitive cell, 40.73 Å³ per atom, 3.96 g/cm³", "Neighbours: Cs1 has 12 Br (6 at 4.05 and 6 at 4.14 Å) [CsBr₁₂ cuboctahedron]. Cs2 has 12 Br (3 at 4.04, 6 at 4.05 and 3 at 4.06 Å) [CsBr₁₂ cuboctahedron]. Sb has 6 Br (3 at 2.76 and 3 at 3.04 Å). Br1 has 2 Sb at 3.04 Å (180° apart) and 4 Cs (2 at 4.04 and 2 at 4.05 Å). Br2 has 1 Sb at 2.76 Å and 4 Cs (2 at 4.05, 1 at 4.06 and 1 at 4.14 Å).", "DFT ends in this structure both from the starting structure and from a learned potential's guess.", "Formation energy: −1.266 eV per atom, from bcc Cs (space group Im-3m), rhombohedral Sb (space group R-3m) and solid Br₂ (space group Cmce).", "Magnetism: no moments survive from a start with parallel spins.", "Band gap (vdW-DF2): 1.94 eV, direct, at Γ. The valence bands are as high at a point near k = (0.1, 0.04, 0), to within 0.01 eV. Here k is in the reciprocal axes of the conventional cell."]}, "run_times": {"this_calculation": ["VASP, vdW-DF2 single point, 2 runs (14 atoms, 18 k-points, spin-polarised, light settings): 1.8 to 1.9 min each on 16 vCPUs (AMD EPYC).", "The learned potential PET-OMat, finite-difference Hessian to precondition DFT's relaxation, 3 runs (14 atoms): 12 to 13 s each on 4 vCPUs (AMD EPYC), summing to 38 s.", "VASP, vdW-DF2 relaxation, 3 runs (14 atoms): from 4.1 min (36 k-points, 3 steps) to 8.7 min (18 k-points, 6 steps) on 16 vCPUs (AMD EPYC), summing to 18 min.", "VASP, vdW-DF2 single point with band energies, 2 runs (14 atoms, 18 k-points): 1.9 min (bands at 5 k-points) and 8.2 min (bands at 82 k-points) on 16 vCPUs (AMD EPYC).", "Together these used 8.6 vCPU-hours."]}}